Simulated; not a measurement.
{"material": "amorphous SiO₂/largely crystalline HfO₂ with an oxide layer of 50% Hg and 50% Yb", "family": "dipole layers between amorphous silica and largely crystalline hafnia", "design": {"dopant": "Yb", "codopant": "Hg", "share": 50}, "added_cations_1e14_per_cm2": {"Hg": 3.63, "Yb": 3.63}, "method": "Learned potentials made this structure. NEP89 quenched the two films, and PET-MAD relaxed them, and then, with every mass set to 25 u, melted the middle of the stack at 5000 K, held it at 3200 K for 4.5 ps, cooled it to 1400 K in 9 ps and then to 100 K, and relaxed it. r²SCAN in VASP at 420 eV (PAW, Γ point, dipole correction) then relaxed it for up to 12 steps, towards 0.12 eV/Å. Atoms tagged 0 stayed where the potentials put them, and those tagged 2 moved as one body. A threshold shift is the vacuum step of a blank, which is the same stack with a layer of HfO₂, less this stack's. The learned potential is poor for open 4f shells, so it melted Lu in place of Yb, and only the DFT relaxation tells the two apart. There Yb is trivalent, with its 4f electrons held in the core, so their levels are left out of the gap. Our DFT code has no PAW file of Eu, Gd or Yb with 4f in the core, so VASP calculated these cells. The undoped ones are our DFT code's.", "check_against_measurements": "This method missed its check: for six elements, differences between mean shifts were 0.32 V off, where 0.25 was allowed and predicting no change gives 0.44. That supports a large change's direction, and not its size. The other quantities are unchecked. No measured shift was compared for Hg. No measured shift was compared for Yb.", "limits": "There is no silicon channel, gate metal or fixed charge, and the layer was put at the interface by hand. The potentials have no explicit long-range electrostatics. PET-MAD's energies favour large dipoles more than r²SCAN's do, so it probably exaggerates differences between layers. The slab's free faces can set its gap. The melt's height is fixed by an assumed volume for each oxide, which the added thickness mostly repeats.", "note": "This is one small glass. Its step scatters from glass to glass by 0.6 to 1.2 V, depending on the layer, so only the mean of many is a prediction. A state's shares are of its weight inside VASP's PAW spheres, and another division would give other shares.", "zero_of_the_shifts": "The blank only adds HfO₂ to HfO₂, which should shift nothing, yet its vacuum step lies 0.26 ± 0.05 V from that of the stack with no layer, for an unknown cause. So the zero of these shifts is unsure by about that much, and those from the blank were mostly more negative than the measured ones.", "left_out_of_the_mean_because": "the gap was under 0.2 eV", "r2SCAN": {"vacuum_step_hafnia_less_silica_eV": -1.89, "slab_gap_eV": 0.047, "highest_filled_state_shares": {"O": 0.86, "Si": 0.0, "Hf": 0.04, "Hg": 0.09, "Yb": 0.01}, "lowest_empty_state_shares": {"O": 0.9, "Si": 0.01, "Hf": 0.04, "Hg": 0.04, "Yb": 0.01}, "threshold_shift_V": 0.029, "largest_force_left_eV_per_angstrom": 0.744, "dopants": {"Hg": {"effective_coordination_number": 1.51, "oxygen_bond_angstrom": 2.056, "share_of_its_oxygens_on_Si": 0.33, "share_of_its_oxygens_on_Hf": 0.5}, "Yb": {"effective_coordination_number": 5.05, "oxygen_bond_angstrom": 2.18, "share_of_its_oxygens_on_Si": 0.2, "share_of_its_oxygens_on_Hf": 0.8}}, "Si_O_Si_bridges": 46, "oxygens_on_one_Si": 5, "O_O_bonds": 0}, "structure_from_the_learned_potentials": {"cell_angstrom": [10.5, 10.5, 29.0], "elements": "O O O O Si O Si O O O O O Si O O Si Si Si O Si Si O O O Si O Si O O Si O O O Si O O O O O Si Si O O Si O O O O O Si Si O O O O O O Si Si O Si O O O Si Si O O Si O O Si O Hf Hf O O O O O O O O O O O O Hf O O Hf Hf O O O Hf Hf O O Hf O Hf Hf O Hf Hf Hf Hf O O Hf O Hf O O O O O O O O O O Hf O O O O Hf Hf Hf Hf O O O O Hf O Hf O O Hf O O Hg Hg O O Hg Yb O O Yb O Hg O O Yb Yb O O O", "tags": "010011110010000101000110111100010010000011101100100010111111000110101101212112222211122112221222111211121121112222121111211121222112122222212111111111111111111111", "positions_angstrom": [[7.958, 3.794, 7.614], [5.91, 8.349, 9.996], [5.118, 6.359, 5.314], [9.864, 5.05, 6.063], [2.997, 9.519, 9.591], [0.964, 2.765, 9.82], [3.793, 4.645, 10.632], [5.413, 0.05, 11.73], [9.252, 0.925, 7.766], [0.346, 1.408, 5.633], [4.808, 3.677, 11.499], [6.62, 9.999, 7.628], [1.799, 3.466, 8.577], [5.679, 4.941, 7.403], [5.818, 0.955, 5.455], [10.33, 7.484, 12.065], [1.825, 1.175, 6.31], [4.863, 7.428, 11.027], [1.164, 7.209, 6.521], [4.845, 2.131, 6.006], [5.746, 4.946, 5.77], [6.5, 3.488, 9.641], [6.977, 2.126, 11.857], [1.703, 10.051, 6.316], [0.952, 1.289, 10.579], [3.043, 9.04, 14.595], [7.611, 6.288, 11.49], [7.308, 4.716, 11.772], [5.318, 7.782, 7.644], [0.31, 5.913, 7.095], [3.46, 8.271, 5.969], [2.603, 4.948, 11.706], [8.858, 8.914, 8.795], [5.643, 9.071, 8.577], [3.464, 8.431, 10.684], [2.117, 8.838, 8.394], [7.311, 4.863, 5.306], [4.976, 3.59, 5.254], [1.847, 2.175, 7.598], [2.095, 8.552, 6.796], [9.264, 7.453, 9.341], [10.119, 8.871, 12.929], [7.558, 0.368, 10.002], [9.296, 1.217, 6.136], [8.965, 6.661, 12.31], [3.206, 3.917, 9.29], [4.357, 10.012, 8.895], [9.771, 6.56, 8.12], [8.036, 6.59, 9.947], [6.4, 3.652, 8.087], [5.002, 7.804, 6.044], [8.697, 2.614, 5.56], [10.425, 7.691, 10.462], [8.28, 0.032, 5.587], [10.129, 0.444, 10.129], [7.888, 10.225, 12.555], [4.571, 6.0, 10.209], [8.918, 0.039, 9.13], [6.936, 0.525, 11.521], [1.206, 6.92, 12.628], [6.719, 10.214, 5.991], [3.318, 1.574, 5.732], [5.481, 2.404, 7.516], [9.357, 10.23, 14.864], [8.691, 9.392, 13.648], [8.514, 4.124, 6.118], [2.215, 0.314, 10.176], [6.064, 8.851, 5.366], [6.409, 3.494, 11.241], [6.305, 7.091, 11.976], [1.253, 4.799, 7.828], [2.655, 6.174, 12.809], [6.214, 2.536, 21.922], [8.607, 9.579, 19.628], [7.679, 2.534, 23.315], [1.996, 9.817, 18.574], [10.058, 4.213, 20.129], [0.961, 6.037, 21.926], [0.962, 9.541, 21.922], [0.964, 2.54, 21.932], [8.937, 9.55, 21.725], [3.725, 7.79, 23.681], [7.446, 0.728, 19.826], [6.394, 4.589, 16.06], [2.725, 6.906, 17.703], [6.531, 4.282, 23.744], [3.688, 9.551, 21.726], [0.681, 0.806, 18.041], [4.744, 2.592, 17.972], [3.724, 4.288, 23.692], [5.101, 7.785, 22.216], [7.684, 6.033, 23.314], [10.17, 7.861, 20.1], [1.286, 7.789, 23.734], [8.94, 2.537, 21.733], [5.095, 0.787, 22.214], [6.141, 4.117, 17.923], [4.803, 9.549, 18.053], [2.722, 5.742, 14.346], [10.345, 0.79, 22.217], [4.553, 0.818, 20.016], [7.153, 6.258, 15.275], [3.627, 9.404, 19.64], [6.537, 7.784, 23.74], [3.672, 6.148, 19.516], [6.063, 0.745, 18.013], [7.684, 9.538, 23.311], [3.661, 2.712, 19.636], [2.463, 4.517, 19.505], [1.928, 2.174, 18.824], [2.434, 6.037, 23.311], [6.211, 9.536, 21.926], [2.432, 2.538, 23.32], [8.971, 4.288, 23.688], [2.371, 7.726, 19.977], [1.28, 0.786, 23.744], [7.692, 4.561, 19.217], [5.458, 7.354, 15.835], [0.964, 1.515, 12.181], [7.308, 2.404, 18.019], [8.971, 0.786, 23.69], [10.483, 6.03, 18.28], [4.928, 4.259, 20.12], [8.927, 6.109, 19.606], [6.528, 0.787, 23.74], [1.158, 0.779, 16.184], [3.722, 0.79, 23.688], [1.283, 4.29, 23.746], [10.349, 7.789, 22.212], [8.637, 2.498, 19.553], [1.032, 7.899, 18.392], [10.348, 4.286, 22.22], [7.928, 6.92, 16.973], [8.938, 6.039, 21.728], [8.976, 7.79, 23.682], [3.691, 6.034, 21.728], [2.432, 9.541, 23.31], [3.688, 2.542, 21.734], [5.096, 4.283, 22.22], [8.795, 5.414, 14.619], [6.212, 6.032, 21.929], [0.86, 4.062, 18.387], [4.924, 7.808, 20.071], [10.028, 0.806, 20.045], [4.451, 1.784, 15.05], [4.355, 9.687, 13.206], [3.986, 7.062, 12.512], [7.674, 7.714, 19.581], [10.466, 4.809, 15.41], [3.392, 7.192, 15.696], [9.976, 2.54, 18.042], [7.446, 9.66, 17.761], [8.906, 8.761, 16.401], [5.16, 5.898, 18.186], [2.557, 2.161, 13.373], [5.908, 0.866, 16.078], [0.634, 8.231, 16.237], [6.115, 7.822, 17.97], [1.036, 9.76, 14.831], [7.908, 8.221, 14.451], [1.461, 4.171, 16.544], [9.983, 9.524, 18.121]]}, "structure_after_r2SCAN": {"cell_angstrom": [10.5, 10.5, 29.0], "elements": "O O O O Si O Si O O O O O Si O O Si Si Si O Si Si O O O Si O Si O O Si O O O Si O O O O O Si Si O O Si O O O O O Si Si O O O O O O Si Si O Si O O O Si Si O O Si O O Si O Hf Hf O O O O O O O O O O O O Hf O O Hf Hf O O O Hf Hf O O Hf O Hf Hf O Hf Hf Hf Hf O O Hf O Hf O O O O O O O O O O Hf O O O O Hf Hf Hf Hf O O O O Hf O Hf O O Hf O O Hg Hg O O Hg Yb O O Yb O Hg O O Yb Yb O O O", "tags": "010011110010000101000110111100010010000011101100100010111111000110101101212112222211122112221222111211121121112222121111211121222112122222212111111111111111111111", "positions_angstrom": [[7.958, 3.794, 7.614], [5.938, 8.373, 10.013], [5.118, 6.359, 5.314], [9.864, 5.05, 6.063], [2.992, 9.526, 9.58], [0.978, 2.744, 9.833], [3.781, 4.712, 10.658], [5.393, 0.156, 11.578], [9.252, 0.925, 7.766], [0.346, 1.408, 5.633], [4.804, 3.762, 11.534], [6.62, 9.999, 7.628], [1.799, 3.466, 8.577], [5.679, 4.941, 7.403], [5.818, 0.955, 5.455], [10.355, 7.573, 12.072], [1.825, 1.175, 6.31], [4.912, 7.475, 11.045], [1.164, 7.209, 6.521], [4.845, 2.131, 6.006], [5.746, 4.946, 5.77], [6.46, 3.575, 9.65], [6.972, 2.207, 11.834], [1.703, 10.051, 6.316], [0.945, 1.276, 10.594], [2.809, 9.405, 14.372], [7.657, 6.324, 11.583], [7.326, 4.765, 11.799], [5.318, 7.782, 7.644], [0.31, 5.913, 7.095], [3.46, 8.271, 5.969], [2.628, 5.054, 11.783], [8.858, 8.914, 8.795], [5.643, 9.071, 8.577], [3.506, 8.459, 10.688], [2.117, 8.838, 8.394], [7.311, 4.863, 5.306], [4.976, 3.59, 5.254], [1.847, 2.175, 7.598], [2.095, 8.552, 6.796], [9.28, 7.458, 9.342], [10.091, 8.979, 12.862], [7.538, 0.494, 9.879], [9.296, 1.217, 6.136], [9.05, 6.643, 12.403], [3.168, 3.971, 9.348], [4.357, 10.012, 8.895], [9.771, 6.56, 8.12], [8.072, 6.643, 10.046], [6.4, 3.652, 8.087], [5.002, 7.804, 6.044], [8.697, 2.614, 5.56], [10.445, 7.699, 10.466], [8.28, 0.032, 5.587], [10.12, 0.43, 10.15], [7.892, 10.3, 12.332], [4.586, 6.052, 10.252], [8.921, 0.053, 9.11], [6.91, 0.646, 11.378], [1.248, 7.054, 12.64], [6.719, 10.214, 5.991], [3.318, 1.574, 5.732], [5.481, 2.404, 7.516], [9.281, 10.616, 14.622], [8.704, 9.619, 13.489], [8.514, 4.124, 6.118], [2.206, 0.297, 10.194], [6.064, 8.851, 5.366], [6.401, 3.581, 11.239], [6.348, 7.159, 12.043], [1.253, 4.799, 7.828], [2.678, 6.312, 12.847], [6.172, 3.237, 21.948], [8.588, 10.297, 19.65], [7.636, 3.234, 23.34], [1.927, 10.549, 18.606], [10.04, 4.896, 20.117], [0.918, 6.737, 21.951], [0.919, 10.241, 21.948], [0.921, 3.24, 21.957], [8.894, 10.25, 21.75], [3.682, 8.491, 23.707], [7.409, 1.437, 19.855], [6.279, 5.363, 16.251], [2.551, 7.487, 17.732], [6.489, 4.982, 23.77], [3.646, 10.251, 21.751], [0.627, 1.524, 18.048], [4.722, 3.275, 18.082], [3.681, 4.989, 23.717], [5.058, 8.485, 22.241], [7.641, 6.734, 23.339], [10.105, 8.585, 20.13], [1.244, 8.49, 23.76], [8.897, 3.238, 21.758], [5.052, 1.487, 22.24], [6.048, 4.84, 18.178], [4.76, 10.32, 18.106], [2.764, 6.042, 14.415], [10.303, 1.49, 22.242], [4.494, 1.534, 20.062], [6.744, 7.071, 15.258], [3.565, 10.153, 19.683], [6.494, 8.485, 23.766], [3.554, 6.871, 19.55], [6.047, 1.486, 18.166], [7.641, 10.238, 23.336], [3.545, 3.422, 19.669], [2.385, 5.216, 19.474], [1.88, 2.941, 18.682], [2.391, 6.737, 23.336], [6.168, 10.236, 21.951], [2.389, 3.238, 23.345], [8.928, 4.989, 23.714], [2.301, 8.46, 19.965], [1.237, 1.487, 23.769], [7.632, 5.28, 19.375], [5.096, 8.015, 15.792], [1.004, 1.473, 12.217], [7.259, 3.171, 18.118], [8.928, 1.486, 23.715], [10.362, 6.776, 18.337], [4.854, 4.949, 20.123], [8.868, 6.855, 19.698], [6.486, 1.487, 23.766], [0.947, 1.357, 16.166], [3.679, 1.49, 23.713], [1.24, 4.991, 23.772], [10.306, 8.49, 22.238], [8.643, 3.217, 19.617], [0.958, 8.624, 18.404], [10.305, 4.986, 22.246], [7.705, 7.712, 16.835], [8.896, 6.74, 21.754], [8.933, 8.491, 23.707], [3.648, 6.735, 21.754], [2.39, 10.242, 23.335], [3.646, 3.242, 21.759], [5.053, 4.983, 22.245], [7.964, 5.552, 14.394], [6.17, 6.733, 21.955], [0.742, 4.831, 18.371], [4.832, 8.528, 20.073], [9.979, 1.508, 20.038], [4.594, 2.405, 14.934], [4.216, 9.964, 13.039], [4.018, 7.176, 12.526], [7.629, 8.415, 19.569], [9.674, 5.327, 15.398], [3.012, 7.674, 15.657], [9.92, 3.262, 18.06], [7.41, 10.38, 17.811], [8.845, 9.464, 16.382], [5.076, 6.633, 18.242], [2.66, 2.489, 13.192], [6.039, 1.665, 16.169], [0.613, 8.918, 16.212], [6.025, 8.573, 18.038], [0.94, 10.441, 14.668], [7.884, 8.549, 14.364], [0.875, 5.08, 16.391], [9.938, 10.199, 18.113]]}, "run_times": ["melt and quench of 2 cells with the learned potential PET-MAD, 64 runs (162 atoms): 2,066 to 5,110 s each on 4 vCPUs (AMD EPYC, Intel Xeon).", "r²SCAN relaxation in VASP, 114 runs (162 atoms): 1,235 to 19,064 s each on 16 vCPUs (AMD EPYC, Intel Xeon).", "HSE06 single point in VASP, 3 runs (162 atoms): 1,603 to 1,974 s each on 16 vCPUs (AMD EPYC)."]}